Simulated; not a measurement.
{"formula": "Sr2CrN3", "space_group": "P-1", "property": "point defect", "of": {"defect": "interstitial H"}, "method": {"name": "HSE06 supercell at one k-point, with the atoms held where r²SCAN left them after a search in PBEsol, and corrected for its size", "program": "VASP 6.6.1, with our DFT code for the band gap and the permittivities, and pydefect 0.10.1 for the correction", "known_error": "Hydrogen's levels were 0.09 eV from measured ones on average in eight semiconductors."}, "notes": ["Charges from +1 to −1 were calculated, in a supercell of 60 atoms whose images lie 9.5 Å apart. There, at one mean-value k-point, away from Γ, VASP relaxed 13 defect structures with PBEsol, and then, with r²SCAN, the best at each charge that the defect held. A relaxation stops, often at its first step in the second functional, once it is predicted to gain under 4 meV more in the first or 8 meV in the second, and that gain is counted. One that runs out of steps may have up to 50 meV left. The size correction (after Kumagai and Oba) uses a static permittivity of 14.7 to 16.5 by axis.", "Only its likeliest places were calculated, so a lower one may have been missed. Only the nearest neighbours are listed, so longer bonds may be left out."], "caution": "Some of these results are doubtful; see the notes after them.", "structure": {"cell": {"a": 5.716, "b": 5.952, "c": 6.644, "alpha": 72.94, "beta": 67.99, "gamma": 64.38}, "sites": [["Sr", "2i", 0.0839, 0.1851, 0.1699], ["Sr", "2i", 0.3416, 0.557, 0.3032], ["Cr", "2i", 0.3617, 0.0575, 0.6819], ["N", "2i", 0.1327, 0.3542, 0.7372], ["N", "2i", 0.3089, 0.9163, 0.4923], ["N", "2i", 0.4003, 0.8377, 0.909]], "relaxed_in": "r²SCAN", "starting_structure": "a measured one from the Crystallography Open Database"}, "values": {"host_band_gap_eV": 1.95, "stable_charges": null, "transition_levels": [{"charges": "+1/0", "above_valence_band_eV": null, "below_conduction_band_eV": null}, {"charges": "0/-1", "above_valence_band_eV": null, "below_conduction_band_eV": null}]}, "ground_state": {"method": "r²SCAN", "program": "our DFT code", "energy_above_hull_meV_per_atom": 0, "magnetic_order": "none"}, "notes_on_the_results": {"notes": ["VASP then ran HSE06 on three of the defect's structures and on the perfect cell, with the atoms held. Those are the states that were stable in r²SCAN or might become so, and the hybrid hasn't tested any other charge. The valence-band top is the perfect cell's highest level, moved by r²SCAN's step from its k-point to the true top, and the gap of 2.0 eV is HSE06's by our DFT code.", "As the Fermi level rises through the gap, the defect's charge seems to go from +1 to 0, then −1. (+1/0) isn't settled, and came out 1.09 eV above the valence-band top and 0.86 eV below the conduction-band bottom. (0/−1) isn't settled, and came out 1.53 eV above the valence-band top and 0.43 eV below the conduction-band bottom.", "Counting from the valence-band top, the study from r²SCAN's energies, in the same gap, has (+1/−1) at 1.24 eV.", "At a charge of +1, it has 1 N at 1.05 Å. At a charge of 0, with one unpaired electron and 30% of the atoms' spin on two Cr, it has 1 N at 1.03 Å. At a charge of −1, it has 4 Sr at 2.27 to 2.38 Å and 4 N at 2.51 to 2.72 Å.", "At a charge of 0, HSE06 leaves a force of 1.6 eV/Å, net of any in the perfect cell, on an atom, so that state might gain up to some tenths of an eV by relaxing.", "At a charge of 0 the host's own atoms have taken moments in the hybrid, which the runs without spin lack. That can make it far too stable, so these levels and energies can't be trusted.", "The remaining notes are on the crystal's structure and ground state.", "At its size, the gap in r²SCAN is typically 20 to 40% too narrow, by our tests, and can be under half the real one."]}, "run_times": {"this_property": ["Our DFT code, r²SCAN single point (12 atoms, 48 k-points): 9 s on 4 vCPUs (AMD EPYC).", "Our DFT code, HSE06 single point with band energies (12 atoms, 100 k-points, bands at 6 k-points): 2.6 min on 16 vCPUs (AMD EPYC).", "Our DFT code, r²SCAN single point with band energies (12 atoms, 100 k-points, bands at 4 k-points): 16 s on 4 vCPUs (AMD EPYC).", "Our DFT code, r²SCAN DFPT Γ-point phonons, permittivity and Born charges with their ground state (12 atoms, 120 k-points, further k-points of its own for the field's response): 59 s on 16 vCPUs (AMD EPYC).", "pydefect, finite-size charge corrections, 22 runs: 2 to 3 s each on 4 vCPUs (Intel Xeon), summing to 49 s.", "Its runs, timed or not, include those on the perfect crystal, and the semilocal search for the defect's structures."]}}